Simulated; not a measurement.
{"material": "amorphous P₂O₅ on GaN", "family": "amorphous insulators on GaN and silicon carbide", "design": {"channel": "GaN", "host": "P", "guest": null, "share": 0.1, "nitrogen": 0}, "what": "one periodic stack of amorphous P₂O₅ and GaN(0001), with two interfaces", "formula": "Ga120H18N120O89P32", "method": "Quenched from the melt with the learned potential PET-MAD, and partly relaxed in r²SCAN with the channel's inner planes held. The barriers use this stack's line-up, HSE06 edges for the channel, and dielectric-dependent PBE0 edges for the vibrating glass. The channel is two mirrored halves, whose backs are capped with hydrogen and face each other across a gap.", "check_against_measurements": {"summary": "Barriers for holes were compared with 18 photoemission values from three groups, mostly of simple oxides on GaN. A change of insulator within one group's values was 0.63 eV off, against 1.03 eV for predicting no change, but among the metal oxides alone it was hardly better than predicting no change. Barriers for electrons failed the same check (1.6 eV off, no better than no change), and oxynitrides, the interface's own dipole and the other properties are unchecked.", "properties": {"barrier for holes": {"bar": "missed, with an error in a change of 0.63 eV, where 0.5 was allowed and predicting no change gives 1.03", "least_change_taken_as_resolved": "0.65 eV"}}, "failed": {"barrier for electrons": "an error in a change of 1.63 eV, against a bar of 0.50 and 1.60 for predicting no change"}}, "known_limit": "Against 12 measured cases on GaN and SiC, ten of this method's conduction edges were within about 0.8 eV, as often high as low. MgO's was about 3 eV too low, and that of an oxide of Al and Ti 1.5 eV too high. So a change in the barrier for electrons between insulators was no better than predicting none.", "caveats": ["By our own rule, a cell is partly crystallised if its cations' strongest Bragg peak is over half a perfect crystal's. Glassy ones have 0.15 to 0.4 of it, and some lie between.", "The hybrid's gaps of these glasses can miss those of real films by about 2 eV either way. Silica's is 9.9 eV against a measured 8.9 (Afanas'ev and Stesmans, 2000), and MgO's barriers on GaN are 2.3 eV for holes and 0.1 for electrons, against a measured 1.2 and 2.8 (Supardan and colleagues, 2019)."], "quench_ps": 13.8, "partly_crystallised": false, "strongest_bragg_peak_of_the_cations": 0.205, "barriers_ev": {"electrons": null, "holes": null}, "r2scan_gap_at_one_k_point_ev": 0.06, "largest_force_left_ev_angstrom": 0.226, "structure_from_learned_potential": {"lattice_angstrom": [[9.567, 5.524, 0.0], [-9.567, 5.524, 0.0], [0.0, 0.0, 51.468]], "sites_fractional": [["Ga", 0.0037, 0.5002, 0.5407], ["Ga", 0.1691, 0.8402, 0.5462], ["Ga", 0.0007, 0.998, 0.5441], ["Ga", 0.1754, 0.3338, 0.5462], ["Ga", 0.3276, 0.6628, 0.5461], ["Ga", 0.331, 0.1632, 0.5409], ["Ga", 0.5005, 0.5001, 0.543], ["Ga", 0.6666, 0.8281, 0.5462], ["Ga", 0.498, 0.9991, 0.5438], ["Ga", 0.6639, 0.328, 0.5416], ["Ga", 0.8319, 0.6706, 0.5464], ["Ga", 0.8312, 0.166, 0.5452], ["N", 0.1653, 0.6708, 0.533], ["N", 0.3323, 0.9961, 0.5304], ["N", 0.1647, 0.167, 0.5317], ["N", 0.3335, 0.5014, 0.5323], ["N", 0.4979, 0.8295, 0.5346], ["N", 0.5016, 0.3326, 0.5317], ["N", 0.6665, 0.6643, 0.5318], ["N", 0.8316, 0.9995, 0.5337], ["N", 0.6653, 0.1646, 0.5315], ["N", 0.833, 0.4986, 0.5351], ["N", 0.0001, 0.8291, 0.5324], ["N", 0.0053, 0.3329, 0.5343], ["Ga", 0.1684, 0.6695, 0.4944], ["Ga", 0.3327, 0.9985, 0.4935], ["Ga", 0.1656, 0.1667, 0.4941], ["Ga", 0.3329, 0.5002, 0.4945], ["Ga", 0.4999, 0.8322, 0.4953], ["Ga", 0.4999, 0.3335, 0.4935], ["Ga", 0.6669, 0.6669, 0.4944], ["Ga", 0.8329, 0.9993, 0.4951], ["Ga", 0.6662, 0.1655, 0.4937], ["Ga", 0.833, 0.5012, 0.4943], ["Ga", 0.0007, 0.8328, 0.4947], ["Ga", 0.0012, 0.3319, 0.4946], ["N", 0.0, 0.5, 0.4823], ["N", 0.1667, 0.8333, 0.4823], ["N", 0.0, 0.0, 0.4823], ["N", 0.1667, 0.3333, 0.4823], ["N", 0.3333, 0.6667, 0.4823], ["N", 0.3333, 0.1667, 0.4823], ["N", 0.5, 0.5, 0.4823], ["N", 0.6667, 0.8333, 0.4823], ["N", 0.5, 0.0, 0.4823], ["N", 0.6667, 0.3333, 0.4823], ["N", 0.8333, 0.6667, 0.4823], ["N", 0.8333, 0.1667, 0.4823], ["Ga", 0.0, 0.5, 0.4442], ["Ga", 0.1667, 0.8333, 0.4442], ["Ga", 0.0, 0.0, 0.4442], ["Ga", 0.1667, 0.3333, 0.4442], ["Ga", 0.3333, 0.6667, 0.4442], ["Ga", 0.3333, 0.1667, 0.4442], ["Ga", 0.5, 0.5, 0.4442], ["Ga", 0.6667, 0.8333, 0.4442], ["Ga", 0.5, 0.0, 0.4442], ["Ga", 0.6667, 0.3333, 0.4442], ["Ga", 0.8333, 0.6667, 0.4442], ["Ga", 0.8333, 0.1667, 0.4442], ["N", 0.1667, 0.6667, 0.4318], ["N", 0.3333, 1.0, 0.4318], ["N", 0.1667, 0.1667, 0.4318], ["N", 0.3333, 0.5, 0.4318], ["N", 0.5, 0.8333, 0.4318], ["N", 0.5, 0.3333, 0.4318], ["N", 0.6667, 0.6667, 0.4318], ["N", 0.8333, 1.0, 0.4318], ["N", 0.6667, 0.1667, 0.4318], ["N", 0.8333, 0.5, 0.4318], ["N", 0.0, 0.8333, 0.4318], ["N", 1.0, 0.3333, 0.4318], ["Ga", 0.1667, 0.6667, 0.3938], ["Ga", 0.3333, 1.0, 0.3938], ["Ga", 0.1667, 0.1667, 0.3938], ["Ga", 0.3333, 0.5, 0.3938], ["Ga", 0.5, 0.8333, 0.3938], ["Ga", 0.5, 0.3333, 0.3938], ["Ga", 0.6667, 0.6667, 0.3938], ["Ga", 0.8333, 1.0, 0.3938], ["Ga", 0.6667, 0.1667, 0.3938], ["Ga", 0.8333, 0.5, 0.3938], ["Ga", 0.0, 0.8333, 0.3938], ["Ga", 1.0, 0.3333, 0.3938], ["N", 0.0, 0.5, 0.3813], ["N", 0.1667, 0.8333, 0.3813], ["N", 0.0, 0.0, 0.3813], ["N", 0.1667, 0.3333, 0.3813], ["N", 0.3333, 0.6667, 0.3813], ["N", 0.3333, 0.1667, 0.3813], ["N", 0.5, 0.5, 0.3813], ["N", 0.6667, 0.8333, 0.3813], ["N", 0.5, 0.0, 0.3813], ["N", 0.6667, 0.3333, 0.3813], ["N", 0.8333, 0.6667, 0.3813], ["N", 0.8333, 0.1667, 0.3813], ["Ga", 0.0, 0.5, 0.3433], ["Ga", 0.1667, 0.8333, 0.3433], ["Ga", 0.0, 0.0, 0.3433], ["Ga", 0.1667, 0.3333, 0.3433], ["Ga", 0.3333, 0.6667, 0.3433], ["Ga", 0.3333, 0.1667, 0.3433], ["Ga", 0.5, 0.5, 0.3433], ["Ga", 0.6667, 0.8333, 0.3433], ["Ga", 0.5, 0.0, 0.3433], ["Ga", 0.6667, 0.3333, 0.3433], ["Ga", 0.8333, 0.6667, 0.3433], ["Ga", 0.8333, 0.1667, 0.3433], ["N", 0.1667, 0.6667, 0.3309], ["N", 0.3333, 1.0, 0.3309], ["N", 0.1667, 0.1667, 0.3309], ["N", 0.3333, 0.5, 0.3309], ["N", 0.5, 0.8333, 0.3309], ["N", 0.5, 0.3333, 0.3309], ["N", 0.6667, 0.6667, 0.3309], ["N", 0.8333, 1.0, 0.3309], ["N", 0.6667, 0.1667, 0.3309], ["N", 0.8333, 0.5, 0.3309], ["N", 0.0, 0.8333, 0.3309], ["N", 1.0, 0.3333, 0.3309], ["H", 0.3333, 1.0, 0.311], ["H", 0.1667, 0.1667, 0.311], ["H", 0.3333, 0.5, 0.311], ["H", 0.5, 0.8333, 0.311], ["H", 0.6667, 0.6667, 0.311], ["H", 0.6667, 0.1667, 0.311], ["H", 0.8333, 0.5, 0.311], ["H", 0.0, 0.8333, 0.311], ["H", 1.0, 0.3333, 0.311], ["Ga", 0.0002, 0.4974, 0.0012], ["Ga", 0.1649, 0.8326, 0.0011], ["Ga", 0.0057, 0.0074, 0.9999], ["Ga", 0.1661, 0.3351, 0.0027], ["Ga", 0.3381, 0.67, 0.9997], ["Ga", 0.3405, 0.1659, 0.0007], ["Ga", 0.4946, 0.494, 0.0007], ["Ga", 0.6654, 0.8274, 0.9996], ["Ga", 0.5019, 0.9931, 0.9991], ["Ga", 0.6705, 0.3313, 0.0003], ["Ga", 0.8367, 0.6683, 0.0004], ["Ga", 0.8324, 0.1655, 0.0025], ["N", 0.1672, 0.6659, 0.0117], ["N", 0.3352, 0.9969, 0.0116], ["N", 0.1741, 0.1694, 0.0125], ["N", 0.3327, 0.5019, 0.0128], ["N", 0.5043, 0.8312, 0.0133], ["N", 0.5053, 0.333, 0.0125], ["N", 0.6653, 0.6594, 0.0119], ["N", 0.8343, 0.9975, 0.0115], ["N", 0.6627, 0.1622, 0.0128], ["N", 0.8345, 0.5011, 0.0126], ["N", 0.0003, 0.8384, 0.0125], ["N", 0.9992, 0.3325, 0.0144], ["Ga", 0.1671, 0.6663, 0.0504], ["Ga", 0.3344, 0.9997, 0.0502], ["Ga", 0.1678, 0.1667, 0.0508], ["Ga", 0.3337, 0.5011, 0.0508], ["Ga", 0.5009, 0.8333, 0.0506], ["Ga", 0.5013, 0.3336, 0.0506], ["Ga", 0.6665, 0.6657, 0.0503], ["Ga", 0.8332, 0.9991, 0.0503], ["Ga", 0.6652, 0.1657, 0.0507], ["Ga", 0.8332, 0.5001, 0.0506], ["Ga", 0.9999, 0.8342, 0.0507], ["Ga", 0.9998, 0.3335, 0.0516], ["N", 0.0, 0.5, 0.0629], ["N", 0.1667, 0.8333, 0.0629], ["N", 0.0, 0.0, 0.0629], ["N", 0.1667, 0.3333, 0.0629], ["N", 0.3333, 0.6667, 0.0629], ["N", 0.3333, 0.1667, 0.0629], ["N", 0.5, 0.5, 0.0629], ["N", 0.6667, 0.8333, 0.0629], ["N", 0.5, 0.0, 0.0629], ["N", 0.6667, 0.3333, 0.0629], ["N", 0.8333, 0.6667, 0.0629], ["N", 0.8333, 0.1667, 0.0629], ["Ga", 0.0, 0.5, 0.1009], ["Ga", 0.1667, 0.8333, 0.1009], ["Ga", 0.0, 0.0, 0.1009], ["Ga", 0.1667, 0.3333, 0.1009], ["Ga", 0.3333, 0.6667, 0.1009], ["Ga", 0.3333, 0.1667, 0.1009], ["Ga", 0.5, 0.5, 0.1009], ["Ga", 0.6667, 0.8333, 0.1009], ["Ga", 0.5, 0.0, 0.1009], ["Ga", 0.6667, 0.3333, 0.1009], ["Ga", 0.8333, 0.6667, 0.1009], ["Ga", 0.8333, 0.1667, 0.1009], ["N", 0.1667, 0.6667, 0.1134], ["N", 0.3333, 1.0, 0.1134], ["N", 0.1667, 0.1667, 0.1134], ["N", 0.3333, 0.5, 0.1134], ["N", 0.5, 0.8333, 0.1134], ["N", 0.5, 0.3333, 0.1134], ["N", 0.6667, 0.6667, 0.1134], ["N", 0.8333, 1.0, 0.1134], ["N", 0.6667, 0.1667, 0.1134], ["N", 0.8333, 0.5, 0.1134], ["N", 0.0, 0.8333, 0.1134], ["N", 1.0, 0.3333, 0.1134], ["Ga", 0.1667, 0.6667, 0.1514], ["Ga", 0.3333, 1.0, 0.1514], ["Ga", 0.1667, 0.1667, 0.1514], ["Ga", 0.3333, 0.5, 0.1514], ["Ga", 0.5, 0.8333, 0.1514], ["Ga", 0.5, 0.3333, 0.1514], ["Ga", 0.6667, 0.6667, 0.1514], ["Ga", 0.8333, 1.0, 0.1514], ["Ga", 0.6667, 0.1667, 0.1514], ["Ga", 0.8333, 0.5, 0.1514], ["Ga", 0.0, 0.8333, 0.1514], ["Ga", 1.0, 0.3333, 0.1514], ["N", 0.0, 0.5, 0.1638], ["N", 0.1667, 0.8333, 0.1638], ["N", 0.0, 0.0, 0.1638], ["N", 0.1667, 0.3333, 0.1638], ["N", 0.3333, 0.6667, 0.1638], ["N", 0.3333, 0.1667, 0.1638], ["N", 0.5, 0.5, 0.1638], ["N", 0.6667, 0.8333, 0.1638], ["N", 0.5, 0.0, 0.1638], ["N", 0.6667, 0.3333, 0.1638], ["N", 0.8333, 0.6667, 0.1638], ["N", 0.8333, 0.1667, 0.1638], ["Ga", 0.0, 0.5, 0.2018], ["Ga", 0.1667, 0.8333, 0.2018], ["Ga", 0.0, 0.0, 0.2018], ["Ga", 0.1667, 0.3333, 0.2018], ["Ga", 0.3333, 0.6667, 0.2018], ["Ga", 0.3333, 0.1667, 0.2018], ["Ga", 0.5, 0.5, 0.2018], ["Ga", 0.6667, 0.8333, 0.2018], ["Ga", 0.5, 0.0, 0.2018], ["Ga", 0.6667, 0.3333, 0.2018], ["Ga", 0.8333, 0.6667, 0.2018], ["Ga", 0.8333, 0.1667, 0.2018], ["N", 0.1667, 0.6667, 0.2143], ["N", 0.3333, 1.0, 0.2143], ["N", 0.1667, 0.1667, 0.2143], ["N", 0.3333, 0.5, 0.2143], ["N", 0.5, 0.8333, 0.2143], ["N", 0.5, 0.3333, 0.2143], ["N", 0.6667, 0.6667, 0.2143], ["N", 0.8333, 1.0, 0.2143], ["N", 0.6667, 0.1667, 0.2143], ["N", 0.8333, 0.5, 0.2143], ["N", 0.0, 0.8333, 0.2143], ["N", 1.0, 0.3333, 0.2143], ["H", 0.3333, 1.0, 0.2341], ["H", 0.1667, 0.1667, 0.2341], ["H", 0.3333, 0.5, 0.2341], ["H", 0.5, 0.8333, 0.2341], ["H", 0.6667, 0.6667, 0.2341], ["H", 0.6667, 0.1667, 0.2341], ["H", 0.8333, 0.5, 0.2341], ["H", 0.0, 0.8333, 0.2341], ["H", 1.0, 0.3333, 0.2341], ["O", 0.3554, 0.5236, 0.6123], ["P", 0.7353, 0.7319, 0.5992], ["O", 0.2869, 0.3284, 0.7654], ["O", 0.4452, 0.5086, 0.7982], ["O", 0.5889, 0.2929, 0.6951], ["O", 0.6606, 0.6694, 0.8248], ["O", 0.0468, 0.3601, 0.8954], ["O", 0.224, 0.8779, 0.582], ["O", 0.8126, 0.6754, 0.5813], ["O", 0.9697, 0.3318, 0.6109], ["O", 0.6428, 0.6325, 0.6184], ["O", 0.4211, 0.4319, 0.9666], ["O", 0.85, 0.7819, 0.684], ["P", 0.4259, 0.8244, 0.9467], ["O", 0.6361, 0.0622, 0.767], ["P", 0.3574, 0.6599, 0.8623], ["O", 0.4403, 0.2468, 0.8733], ["O", 0.8576, 0.8669, 0.6136], ["P", 0.5619, 0.1984, 0.6701], ["O", 0.1451, 0.3356, 0.6446], ["O", 0.2408, 0.2447, 0.9355], ["O", 0.8556, 0.148, 0.8124], ["O", 0.4625, 0.4415, 0.844], ["O", 0.5488, 0.82, 0.9303], ["P", 0.5635, 0.8941, 0.7695], ["P", 0.7634, 0.1552, 0.748], ["P", 0.0681, 0.4011, 0.6358], ["O", 0.9791, 0.3153, 0.8494], ["O", 0.4845, 0.0267, 0.5788], ["O", 0.1241, 0.3169, 0.9672], ["O", 0.6826, 0.1941, 0.7262], ["P", 0.8397, 0.3264, 0.9564], ["P", 0.7141, 0.3431, 0.7158], ["O", 0.238, 0.59, 0.5781], ["P", 0.6232, 0.5094, 0.9158], ["O", 0.1826, 0.376, 0.8086], ["O", 0.4795, 0.0492, 0.6733], ["O", 0.3312, 0.1379, 0.5757], ["O", 0.3291, 0.775, 0.8589], ["P", 0.9896, 0.005, 0.6041], ["O", 0.8096, 0.1264, 0.8929], ["P", 0.3907, 0.309, 0.9492], ["O", 0.5922, 0.3037, 0.6021], ["P", 0.2686, 0.4215, 0.7426], ["O", 0.7961, 0.8617, 0.9214], ["O", 0.7164, 0.2645, 0.6588], ["O", 0.367, 0.6913, 0.9648], ["P", 0.8527, 0.2487, 0.8299], ["O", 0.4535, 0.8293, 0.7885], ["P", 0.0523, 0.4453, 0.8688], ["O", 0.9688, 0.4199, 0.6557], ["P", 0.9161, 0.2359, 0.9085], ["O", 0.8574, 0.3151, 0.9265], ["O", 0.6804, 0.7853, 0.9658], ["P", 0.2872, 0.4296, 0.7883], ["O", 0.5089, 0.957, 0.9646], ["O", 0.8341, 0.378, 0.8188], ["O", 0.8481, 0.3915, 0.6974], ["O", 0.6689, 0.7969, 0.5807], ["P", 0.4738, 0.2464, 0.6201], ["O", 0.7059, 0.327, 0.9641], ["O", 0.4126, 0.6332, 0.8344], ["O", 0.8766, 0.1845, 0.6805], ["P", 0.6768, 0.3092, 0.8303], ["P", 0.0116, 0.766, 0.9482], ["O", 0.2067, 0.5071, 0.8617], ["P", 0.3505, 0.022, 0.5883], ["O", 0.2177, 0.3232, 0.5814], ["O", 0.835, 0.1943, 0.9671], ["O", 0.7977, 0.2092, 0.5778], ["O", 0.5006, 0.2646, 0.6498], ["O", 0.4403, 0.6485, 0.8836], ["P", 0.8562, 0.3002, 0.6743], ["O", 0.7888, 0.0438, 0.7325], ["O", 0.3892, 0.7719, 0.6121], ["O", 0.0289, 0.9686, 0.5775], ["O", 0.9838, 0.5269, 0.8717], ["P", 0.4336, 0.5143, 0.6965], ["O", 0.156, 0.5567, 0.6245], ["O", 0.4147, 0.4996, 0.7285], ["O", 0.3257, 0.8278, 0.9289], ["O", 0.3755, 0.0766, 0.6173], ["O", 0.5603, 0.2599, 0.8124], ["P", 0.8471, 0.1765, 0.6038], ["O", 0.9687, 0.4632, 0.9654], ["O", 0.0179, 0.7788, 0.9203], ["O", 0.5873, 0.6159, 0.9286], ["O", 0.3863, 0.3761, 0.6847], ["P", 0.2931, 0.626, 0.6068], ["O", 0.9286, 0.1027, 0.5925], ["P", 0.5313, 0.3875, 0.8641], ["O", 0.9946, 0.1798, 0.9274], ["O", 0.6043, 0.5971, 0.6965], ["O", 0.6761, 0.4142, 0.8517], ["O", 0.0422, 0.0569, 0.9634], ["O", 0.4793, 0.4653, 0.5781], ["P", 0.5112, 0.5778, 0.8258], ["O", 0.2803, 0.5284, 0.7657], ["O", 0.1472, 0.3581, 0.7259], ["O", 0.6927, 0.8701, 0.7668], ["P", 0.7293, 0.7497, 0.6996], ["O", 0.7242, 0.4474, 0.7337], ["O", 0.8848, 0.2752, 0.7585], ["P", 0.3552, 0.404, 0.5964], ["O", 0.6657, 0.853, 0.7013], ["O", 0.3849, 0.1883, 0.9645], ["P", 0.6878, 0.8769, 0.7334], ["O", 0.7544, 0.5157, 0.9216], ["O", 0.4913, 0.359, 0.926], ["P", 0.0953, 0.1964, 0.9495], ["O", 0.7538, 0.7765, 0.7315], ["O", 0.3806, 0.6044, 0.6864], ["O", 0.5869, 0.5059, 0.8863], ["O", 0.707, 0.1996, 0.8458], ["O", 0.1413, 0.8346, 0.9651], ["O", 0.0982, 0.0717, 0.6233], ["O", 0.7469, 0.1014, 0.6241], ["P", 0.6667, 0.7841, 0.9358], ["O", 0.531, 0.8503, 0.7384], ["O", 0.8794, 0.6886, 0.9643], ["O", 0.3729, 0.3106, 0.617]]}, "structure_after_r2scan": {"lattice_angstrom": [[9.567, 5.524, 0.0], [-9.567, 5.524, 0.0], [0.0, 0.0, 51.468]], "sites_fractional": [["Ga", 0.0004, 0.4974, 0.5421], ["Ga", 0.1702, 0.8401, 0.5467], ["Ga", 0.9999, 0.0003, 0.5439], ["Ga", 0.1777, 0.3351, 0.546], ["Ga", 0.3292, 0.6631, 0.5464], ["Ga", 0.3304, 0.1629, 0.5404], ["Ga", 0.5015, 0.501, 0.5413], ["Ga", 0.6696, 0.8294, 0.5467], ["Ga", 0.4999, 0.9983, 0.5428], ["Ga", 0.6559, 0.3261, 0.5496], ["Ga", 0.8333, 0.6702, 0.5464], ["Ga", 0.836, 0.1701, 0.5451], ["N", 0.1647, 0.6696, 0.5338], ["N", 0.3322, 0.9951, 0.5302], ["N", 0.1652, 0.1677, 0.5314], ["N", 0.3336, 0.5026, 0.5317], ["N", 0.5001, 0.8284, 0.5344], ["N", 0.5019, 0.3318, 0.5321], ["N", 0.6697, 0.6672, 0.5316], ["N", 0.8314, 0.0013, 0.5332], ["N", 0.668, 0.1702, 0.5336], ["N", 0.8283, 0.4947, 0.5363], ["N", 0.0024, 0.8325, 0.533], ["N", 0.0093, 0.3357, 0.5329], ["Ga", 0.1676, 0.6688, 0.4949], ["Ga", 0.3324, 0.9982, 0.4934], ["Ga", 0.1657, 0.1672, 0.494], ["Ga", 0.3324, 0.5002, 0.4943], ["Ga", 0.5003, 0.8318, 0.4954], ["Ga", 0.5016, 0.3333, 0.4942], ["Ga", 0.668, 0.6679, 0.4943], ["Ga", 0.8326, 0.9998, 0.495], ["Ga", 0.667, 0.1683, 0.4951], ["Ga", 0.8308, 0.499, 0.4955], ["Ga", 0.001, 0.833, 0.495], ["Ga", 0.002, 0.3329, 0.4945], ["N", 0.0, 0.5, 0.4823], ["N", 0.1667, 0.8333, 0.4823], ["N", 0.0, 0.0, 0.4823], ["N", 0.1667, 0.3333, 0.4823], ["N", 0.3333, 0.6667, 0.4823], ["N", 0.3333, 0.1667, 0.4823], ["N", 0.5, 0.5, 0.4823], ["N", 0.6667, 0.8333, 0.4823], ["N", 0.5, 0.0, 0.4823], ["N", 0.6667, 0.3333, 0.4823], ["N", 0.8333, 0.6667, 0.4823], ["N", 0.8333, 0.1667, 0.4823], ["Ga", 0.0, 0.5, 0.4442], ["Ga", 0.1667, 0.8333, 0.4442], ["Ga", 0.0, 0.0, 0.4442], ["Ga", 0.1667, 0.3333, 0.4442], ["Ga", 0.3333, 0.6667, 0.4442], ["Ga", 0.3333, 0.1667, 0.4442], ["Ga", 0.5, 0.5, 0.4442], ["Ga", 0.6667, 0.8333, 0.4442], ["Ga", 0.5, 0.0, 0.4442], ["Ga", 0.6667, 0.3333, 0.4442], ["Ga", 0.8333, 0.6667, 0.4442], ["Ga", 0.8333, 0.1667, 0.4442], ["N", 0.1667, 0.6667, 0.4318], ["N", 0.3333, 1.0, 0.4318], ["N", 0.1667, 0.1667, 0.4318], ["N", 0.3333, 0.5, 0.4318], ["N", 0.5, 0.8333, 0.4318], ["N", 0.5, 0.3333, 0.4318], ["N", 0.6667, 0.6667, 0.4318], ["N", 0.8333, 1.0, 0.4318], ["N", 0.6667, 0.1667, 0.4318], ["N", 0.8333, 0.5, 0.4318], ["N", 0.0, 0.8333, 0.4318], ["N", 1.0, 0.3333, 0.4318], ["Ga", 0.1667, 0.6667, 0.3938], ["Ga", 0.3333, 1.0, 0.3938], ["Ga", 0.1667, 0.1667, 0.3938], ["Ga", 0.3333, 0.5, 0.3938], ["Ga", 0.5, 0.8333, 0.3938], ["Ga", 0.5, 0.3333, 0.3938], ["Ga", 0.6667, 0.6667, 0.3938], ["Ga", 0.8333, 1.0, 0.3938], ["Ga", 0.6667, 0.1667, 0.3938], ["Ga", 0.8333, 0.5, 0.3938], ["Ga", 0.0, 0.8333, 0.3938], ["Ga", 1.0, 0.3333, 0.3938], ["N", 0.0, 0.5, 0.3813], ["N", 0.1667, 0.8333, 0.3813], ["N", 0.0, 0.0, 0.3813], ["N", 0.1667, 0.3333, 0.3813], ["N", 0.3333, 0.6667, 0.3813], ["N", 0.3333, 0.1667, 0.3813], ["N", 0.5, 0.5, 0.3813], ["N", 0.6667, 0.8333, 0.3813], ["N", 0.5, 0.0, 0.3813], ["N", 0.6667, 0.3333, 0.3813], ["N", 0.8333, 0.6667, 0.3813], ["N", 0.8333, 0.1667, 0.3813], ["Ga", 0.0, 0.5, 0.3433], ["Ga", 0.1667, 0.8333, 0.3433], ["Ga", 0.0, 0.0, 0.3433], ["Ga", 0.1667, 0.3333, 0.3433], ["Ga", 0.3333, 0.6667, 0.3433], ["Ga", 0.3333, 0.1667, 0.3433], ["Ga", 0.5, 0.5, 0.3433], ["Ga", 0.6667, 0.8333, 0.3433], ["Ga", 0.5, 0.0, 0.3433], ["Ga", 0.6667, 0.3333, 0.3433], ["Ga", 0.8333, 0.6667, 0.3433], ["Ga", 0.8333, 0.1667, 0.3433], ["N", 0.1667, 0.6667, 0.3309], ["N", 0.3333, 1.0, 0.3309], ["N", 0.1667, 0.1667, 0.3309], ["N", 0.3333, 0.5, 0.3309], ["N", 0.5, 0.8333, 0.3309], ["N", 0.5, 0.3333, 0.3309], ["N", 0.6667, 0.6667, 0.3309], ["N", 0.8333, 1.0, 0.3309], ["N", 0.6667, 0.1667, 0.3309], ["N", 0.8333, 0.5, 0.3309], ["N", 0.0, 0.8333, 0.3309], ["N", 1.0, 0.3333, 0.3309], ["H", 0.3333, 1.0, 0.311], ["H", 0.1667, 0.1667, 0.311], ["H", 0.3333, 0.5, 0.311], ["H", 0.5, 0.8333, 0.311], ["H", 0.6667, 0.6667, 0.311], ["H", 0.6667, 0.1667, 0.311], ["H", 0.8333, 0.5, 0.311], ["H", 0.0, 0.8333, 0.311], ["H", 1.0, 0.3333, 0.311], ["Ga", 0.9996, 0.4982, 0.0013], ["Ga", 0.1641, 0.8322, 0.0003], ["Ga", 0.0051, 0.0075, 0.9994], ["Ga", 0.1663, 0.3361, 0.0016], ["Ga", 0.3365, 0.6755, 0.9989], ["Ga", 0.341, 0.1686, 0.9997], ["Ga", 0.4963, 0.5018, 0.9984], ["Ga", 0.6594, 0.8232, 0.9996], ["Ga", 0.5041, 0.997, 0.9996], ["Ga", 0.6702, 0.3343, 0.9999], ["Ga", 0.8372, 0.6699, 0.0014], ["Ga", 0.8315, 0.1667, 0.002], ["N", 0.1643, 0.6665, 0.0123], ["N", 0.3348, 0.9985, 0.011], ["N", 0.1737, 0.1705, 0.0122], ["N", 0.3329, 0.5058, 0.0116], ["N", 0.5022, 0.8327, 0.0138], ["N", 0.5049, 0.3373, 0.0117], ["N", 0.6671, 0.661, 0.0128], ["N", 0.8311, 0.9959, 0.0105], ["N", 0.664, 0.1662, 0.0131], ["N", 0.8345, 0.5021, 0.0129], ["N", 0.0017, 0.8407, 0.0128], ["N", 0.9997, 0.3326, 0.0142], ["Ga", 0.1667, 0.6665, 0.0503], ["Ga", 0.334, 0.9998, 0.0499], ["Ga", 0.1679, 0.1671, 0.0504], ["Ga", 0.3339, 0.5019, 0.05], ["Ga", 0.5001, 0.8331, 0.0508], ["Ga", 0.5013, 0.3346, 0.05], ["Ga", 0.6663, 0.6654, 0.0505], ["Ga", 0.8325, 0.9985, 0.0499], ["Ga", 0.6655, 0.1664, 0.0506], ["Ga", 0.8332, 0.5, 0.0506], ["Ga", 0.0003, 0.8346, 0.0506], ["Ga", 0.0001, 0.3337, 0.0513], ["N", 0.0, 0.5, 0.0629], ["N", 0.1667, 0.8333, 0.0629], ["N", 0.0, 0.0, 0.0629], ["N", 0.1667, 0.3333, 0.0629], ["N", 0.3333, 0.6667, 0.0629], ["N", 0.3333, 0.1667, 0.0629], ["N", 0.5, 0.5, 0.0629], ["N", 0.6667, 0.8333, 0.0629], ["N", 0.5, 0.0, 0.0629], ["N", 0.6667, 0.3333, 0.0629], ["N", 0.8333, 0.6667, 0.0629], ["N", 0.8333, 0.1667, 0.0629], ["Ga", 0.0, 0.5, 0.1009], ["Ga", 0.1667, 0.8333, 0.1009], ["Ga", 0.0, 0.0, 0.1009], ["Ga", 0.1667, 0.3333, 0.1009], ["Ga", 0.3333, 0.6667, 0.1009], ["Ga", 0.3333, 0.1667, 0.1009], ["Ga", 0.5, 0.5, 0.1009], ["Ga", 0.6667, 0.8333, 0.1009], ["Ga", 0.5, 0.0, 0.1009], ["Ga", 0.6667, 0.3333, 0.1009], ["Ga", 0.8333, 0.6667, 0.1009], ["Ga", 0.8333, 0.1667, 0.1009], ["N", 0.1667, 0.6667, 0.1134], ["N", 0.3333, 1.0, 0.1134], ["N", 0.1667, 0.1667, 0.1134], ["N", 0.3333, 0.5, 0.1134], ["N", 0.5, 0.8333, 0.1134], ["N", 0.5, 0.3333, 0.1134], ["N", 0.6667, 0.6667, 0.1134], ["N", 0.8333, 1.0, 0.1134], ["N", 0.6667, 0.1667, 0.1134], ["N", 0.8333, 0.5, 0.1134], ["N", 0.0, 0.8333, 0.1134], ["N", 1.0, 0.3333, 0.1134], ["Ga", 0.1667, 0.6667, 0.1514], ["Ga", 0.3333, 1.0, 0.1514], ["Ga", 0.1667, 0.1667, 0.1514], ["Ga", 0.3333, 0.5, 0.1514], ["Ga", 0.5, 0.8333, 0.1514], ["Ga", 0.5, 0.3333, 0.1514], ["Ga", 0.6667, 0.6667, 0.1514], ["Ga", 0.8333, 1.0, 0.1514], ["Ga", 0.6667, 0.1667, 0.1514], ["Ga", 0.8333, 0.5, 0.1514], ["Ga", 0.0, 0.8333, 0.1514], ["Ga", 1.0, 0.3333, 0.1514], ["N", 0.0, 0.5, 0.1638], ["N", 0.1667, 0.8333, 0.1638], ["N", 0.0, 0.0, 0.1638], ["N", 0.1667, 0.3333, 0.1638], ["N", 0.3333, 0.6667, 0.1638], ["N", 0.3333, 0.1667, 0.1638], ["N", 0.5, 0.5, 0.1638], ["N", 0.6667, 0.8333, 0.1638], ["N", 0.5, 0.0, 0.1638], ["N", 0.6667, 0.3333, 0.1638], ["N", 0.8333, 0.6667, 0.1638], ["N", 0.8333, 0.1667, 0.1638], ["Ga", 0.0, 0.5, 0.2018], ["Ga", 0.1667, 0.8333, 0.2018], ["Ga", 0.0, 0.0, 0.2018], ["Ga", 0.1667, 0.3333, 0.2018], ["Ga", 0.3333, 0.6667, 0.2018], ["Ga", 0.3333, 0.1667, 0.2018], ["Ga", 0.5, 0.5, 0.2018], ["Ga", 0.6667, 0.8333, 0.2018], ["Ga", 0.5, 0.0, 0.2018], ["Ga", 0.6667, 0.3333, 0.2018], ["Ga", 0.8333, 0.6667, 0.2018], ["Ga", 0.8333, 0.1667, 0.2018], ["N", 0.1667, 0.6667, 0.2143], ["N", 0.3333, 1.0, 0.2143], ["N", 0.1667, 0.1667, 0.2143], ["N", 0.3333, 0.5, 0.2143], ["N", 0.5, 0.8333, 0.2143], ["N", 0.5, 0.3333, 0.2143], ["N", 0.6667, 0.6667, 0.2143], ["N", 0.8333, 1.0, 0.2143], ["N", 0.6667, 0.1667, 0.2143], ["N", 0.8333, 0.5, 0.2143], ["N", 0.0, 0.8333, 0.2143], ["N", 1.0, 0.3333, 0.2143], ["H", 0.3333, 1.0, 0.2341], ["H", 0.1667, 0.1667, 0.2341], ["H", 0.3333, 0.5, 0.2341], ["H", 0.5, 0.8333, 0.2341], ["H", 0.6667, 0.6667, 0.2341], ["H", 0.6667, 0.1667, 0.2341], ["H", 0.8333, 0.5, 0.2341], ["H", 0.0, 0.8333, 0.2341], ["H", 1.0, 0.3333, 0.2341], ["O", 0.3718, 0.5312, 0.6134], ["P", 0.7534, 0.7434, 0.5996], ["O", 0.2809, 0.373, 0.7624], ["O", 0.4207, 0.5409, 0.7991], ["O", 0.6271, 0.3384, 0.6862], ["O", 0.6216, 0.6891, 0.8298], ["O", 0.998, 0.3131, 0.8893], ["O", 0.2214, 0.8816, 0.5834], ["O", 0.8333, 0.6916, 0.5812], ["O", 0.9571, 0.3445, 0.6194], ["O", 0.657, 0.6368, 0.6175], ["O", 0.4101, 0.4235, 0.9656], ["O", 0.8185, 0.8339, 0.6793], ["P", 0.4179, 0.8514, 0.9472], ["O", 0.6071, 0.0857, 0.7651], ["P", 0.2863, 0.6103, 0.8673], ["O", 0.3913, 0.248, 0.8737], ["O", 0.8738, 0.8706, 0.6156], ["P", 0.6185, 0.239, 0.6633], ["O", 0.1604, 0.3316, 0.6403], ["O", 0.2324, 0.2372, 0.9343], ["O", 0.7867, 0.1138, 0.8075], ["O", 0.43, 0.4428, 0.8426], ["O", 0.5086, 0.799, 0.9309], ["P", 0.5478, 0.9197, 0.77], ["P", 0.7352, 0.1773, 0.7463], ["P", 0.09, 0.4114, 0.6385], ["O", 0.9121, 0.2785, 0.8442], ["O", 0.4801, 0.0166, 0.5775], ["O", 0.1185, 0.3116, 0.9665], ["O", 0.6612, 0.227, 0.7247], ["P", 0.8398, 0.3313, 0.9561], ["P", 0.7218, 0.3772, 0.7121], ["O", 0.257, 0.6025, 0.5796], ["P", 0.6075, 0.5083, 0.9134], ["O", 0.1547, 0.3996, 0.8041], ["O", 0.5179, 0.0925, 0.665], ["O", 0.3304, 0.1366, 0.5751], ["O", 0.2779, 0.7358, 0.8726], ["P", 0.0044, 0.015, 0.6076], ["O", 0.7599, 0.0924, 0.9016], ["P", 0.3823, 0.3028, 0.9477], ["O", 0.6066, 0.3134, 0.5879], ["P", 0.2604, 0.4679, 0.7401], ["O", 0.7654, 0.8617, 0.9367], ["O", 0.778, 0.2916, 0.6587], ["O", 0.3226, 0.7242, 0.9656], ["P", 0.7841, 0.2147, 0.8248], ["O", 0.4527, 0.8613, 0.7915], ["P", 0.9802, 0.4013, 0.8649], ["O", 0.0288, 0.4448, 0.6635], ["P", 0.8878, 0.215, 0.9091], ["O", 0.863, 0.3239, 0.9265], ["O", 0.5803, 0.7135, 0.9696], ["P", 0.2696, 0.4642, 0.7859], ["O", 0.5313, 0.9677, 0.9657], ["O", 0.766, 0.344, 0.814], ["O", 0.8717, 0.4103, 0.7005], ["O", 0.693, 0.8159, 0.5813], ["P", 0.5147, 0.268, 0.6119], ["O", 0.7059, 0.3323, 0.9638], ["O", 0.3671, 0.6294, 0.8394], ["O", 0.9099, 0.2025, 0.6861], ["P", 0.6118, 0.2797, 0.8268], ["P", 0.9925, 0.7758, 0.9486], ["O", 0.1306, 0.4864, 0.8556], ["P", 0.3539, 0.0237, 0.5877], ["O", 0.2365, 0.3338, 0.5809], ["O", 0.8336, 0.1987, 0.967], ["O", 0.8684, 0.2429, 0.5778], ["O", 0.5957, 0.316, 0.6375], ["O", 0.3329, 0.5421, 0.8863], ["P", 0.9002, 0.3238, 0.6794], ["O", 0.7525, 0.0654, 0.7296], ["O", 0.4076, 0.781, 0.6141], ["O", 0.0231, 0.0037, 0.5782], ["O", 0.895, 0.4611, 0.8725], ["P", 0.4197, 0.5239, 0.6933], ["O", 0.1736, 0.5639, 0.6258], ["O", 0.4022, 0.5481, 0.725], ["O", 0.3432, 0.8966, 0.9304], ["O", 0.414, 0.1027, 0.6148], ["O", 0.4916, 0.2349, 0.8102], ["P", 0.8571, 0.1948, 0.6068], ["O", 0.9677, 0.4671, 0.9658], ["O", 0.9953, 0.7996, 0.9212], ["O", 0.5626, 0.6123, 0.9252], ["O", 0.3917, 0.38, 0.6894], ["P", 0.3109, 0.6359, 0.6085], ["O", 0.9463, 0.1214, 0.6083], ["P", 0.4906, 0.3808, 0.8624], ["O", 0.9889, 0.1779, 0.9266], ["O", 0.5891, 0.6261, 0.6927], ["O", 0.6242, 0.3882, 0.8487], ["O", 0.0374, 0.0533, 0.9629], ["O", 0.4952, 0.4964, 0.5765], ["P", 0.4738, 0.5906, 0.8282], ["O", 0.2713, 0.571, 0.7639], ["O", 0.1356, 0.4038, 0.7243], ["O", 0.6789, 0.9012, 0.7652], ["P", 0.6996, 0.7837, 0.6965], ["O", 0.7266, 0.4895, 0.7269], ["O", 0.8591, 0.2929, 0.7573], ["P", 0.3747, 0.4214, 0.5953], ["O", 0.6183, 0.8687, 0.7005], ["O", 0.3796, 0.1846, 0.9634], ["P", 0.6567, 0.898, 0.7321], ["O", 0.7419, 0.5283, 0.9211], ["O", 0.483, 0.3557, 0.9246], ["P", 0.088, 0.1914, 0.9485], ["O", 0.7318, 0.8073, 0.7282], ["O", 0.3514, 0.5833, 0.6772], ["O", 0.5723, 0.5027, 0.8841], ["O", 0.6412, 0.1667, 0.8415], ["O", 0.1234, 0.8319, 0.965], ["O", 0.129, 0.0571, 0.6229], ["O", 0.7156, 0.1191, 0.6169], ["P", 0.6185, 0.758, 0.9402], ["O", 0.4999, 0.8642, 0.7399], ["O", 0.862, 0.695, 0.9652], ["O", 0.4132, 0.3305, 0.6132]]}, "definitions": "The barrier for holes is the channel's valence edge less the insulator's, and that for electrons is the insulator's conduction edge less the channel's. By our own rule, the glass's valence edge passes over one filled level for every 20 anions, which in oxides usually puts it 0.2 to 0.7 eV under the highest, and with nitrogen can put it further. Its conduction edge passes over up to as many empty levels that are spread over fewer than ten atoms.", "notes_on_the_results": {"why_null": "Most of this design's stacks have no gap, so charge can cross their interfaces and pin the line-up. The mean barriers are left null, as are those of each stack with no gap."}, "run_times": ["r²SCAN and HSE06 on the channel's crystal (4 atoms): 11 s on 16 vCPUs (Intel Xeon).", "melt, quench and vibrations of the glass with PET-MAD, 6 runs (112 atoms): 2,227 to 4,585 s each on 4 vCPUs (AMD EPYC).", "r²SCAN relaxation of the glass in the DFT code, 6 runs (112 atoms): 419 to 1,302 s each on 16 vCPUs (AMD EPYC, Intel Xeon).", "levels of the glass in the DFT code, once with HSE06 and twice with dielectric-dependent PBE0, 6 runs (112 atoms): 231 to 445 s each on 16 vCPUs (AMD EPYC, Intel Xeon).", "melt and quench of the insulator on the channel with PET-MAD, 10 runs (289 atoms): 955 to 2,110 s each on 16 vCPUs (AMD EPYC, Intel Xeon).", "r²SCAN relaxation of the stack in the DFT code, 10 runs (379 atoms): 726 to 1,161 s each on 16 vCPUs (AMD EPYC, Intel Xeon)."]}